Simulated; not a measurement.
{"series": "Core levels after adsorption of N2H4 on fluorinated crystalline oxides", "what_changes": "the oxide", "about": "These values are gathered from the members' own records, and the series may have further members that aren't given here. A pair of members is compared in the methods that have both. The methods disagree on it if two put it in opposite orders, each by more than any stated margin, and it's otherwise too close to tell if one is within that margin. Signs are counted likewise. A percentage is null where the mean size is within the margin. Agreement between methods doesn't show that they're right.", "quantities": [{"quantity": "N 1s binding energy from the clean face's vacuum level, in eV", "methods_and_checks": ["Plane-wave PAW DFT in VASP 6.6.1, as the difference of total energies with and without a core hole, corrected on a surface for the hole's periodic images. Each functional takes the same structure, which r²SCAN+rVV10 in our DFT code relaxed, mostly from a learned potential's proposal. Each element's binding energies are tied to one measured line, so the functionals' agreement on their size shows little, and it's their changes between members that test them. The runs have a frozen core, and on our test molecules r²SCAN's 2p shifts of Al, Si, P and S were on average 6 to 7% larger than all-electron PySCF's, by up to 0.6 eV, and some metals' were off by as large a share or more. A small shift whose initial- and final-state parts nearly cancel can be off by a larger one. A member with unlike atoms of an element gives the sort that its note names. Unless the quantity names an element, that atom can be of another element from one member to the next, as the one that binds comes first. Outside metals each face has its own zero, its vacuum level, so a change of binding energy between faces includes that of their potentials, and spectra wouldn't show it as it stands. Members can differ in their site and coverage, and their own records have the known errors."], "members": [{"member": "α-cristobalite SiO₂(101) with 4.9 F per nm²", "note": "1s of N in N2H4, bonded to 2 H and N, and to Si of the surface; its sort is unchecked against measurements", "r²SCAN": 408.01, "HSE06": 408.06, "PBEsol": 407.99}, {"member": "fluorinated monoclinic HfO₂(-111), with 18.3 F per nm²", "note": "1s of N in N2H4, bonded to 2 H and N, and to Hf of the surface; its sort is unchecked against measurements", "r²SCAN": 407.82, "HSE06": 407.94, "PBEsol": 407.74}], "agreement": {"margin": 0.1, "all methods": {"on_each_member's_sign": {"agree": 2, "disagree": 0}, "on_each_pair's_order": {"agree": 1, "disagree": 0}}, "HSE06 against r²SCAN": {"on_each_member's_sign": {"agree": 2, "disagree": 0}, "on_each_pair's_order": {"agree": 1, "disagree": 0}, "mean_difference": 0.085, "mean_absolute_difference_as_percent_of_the_mean_size": 0.0, "mean_absolute_difference_in_changes_between_members_as_percent_of_their_mean_size": 36.8}, "PBEsol against r²SCAN": {"on_each_member's_sign": {"agree": 2, "disagree": 0}, "on_each_pair's_order": {"agree": 1, "disagree": 0}, "mean_difference": -0.05, "mean_absolute_difference_as_percent_of_the_mean_size": 0.0, "mean_absolute_difference_in_changes_between_members_as_percent_of_their_mean_size": 31.6}}}, {"quantity": "shift from free N2H4's N bonded to 2 H and N, in eV", "methods_and_checks": ["Plane-wave PAW DFT in VASP 6.6.1, as the difference of total energies with and without a core hole, corrected on a surface for the hole's periodic images. Each functional takes the same structure, which r²SCAN+rVV10 in our DFT code relaxed, mostly from a learned potential's proposal. Each element's binding energies are tied to one measured line, so the functionals' agreement on their size shows little, and it's their changes between members that test them. The runs have a frozen core, and on our test molecules r²SCAN's 2p shifts of Al, Si, P and S were on average 6 to 7% larger than all-electron PySCF's, by up to 0.6 eV, and some metals' were off by as large a share or more. A small shift whose initial- and final-state parts nearly cancel can be off by a larger one. A member with unlike atoms of an element gives the sort that its note names. Unless the quantity names an element, that atom can be of another element from one member to the next, as the one that binds comes first. Outside metals each face has its own zero, its vacuum level, so a change of binding energy between faces includes that of their potentials, and spectra wouldn't show it as it stands. Members can differ in their site and coverage, and their own records have the known errors."], "members": [{"member": "α-cristobalite SiO₂(101) with 4.9 F per nm²", "note": "1s of N in N2H4, bonded to 2 H and N, and to Si of the surface; counted from free N2H4's N bonded to 2 H and N; its sort is unchecked against measurements", "r²SCAN": 2.06, "HSE06": 2.07, "PBEsol": 1.98}, {"member": "fluorinated monoclinic HfO₂(-111), with 18.3 F per nm²", "note": "1s of N in N2H4, bonded to 2 H and N, and to Hf of the surface; counted from free N2H4's N bonded to 2 H and N; its sort is unchecked against measurements", "r²SCAN": 1.86, "HSE06": 1.94, "PBEsol": 1.74}], "agreement": {"margin": 0.1, "all methods": {"on_each_member's_sign": {"agree": 2, "disagree": 0}, "on_each_pair's_order": {"agree": 1, "disagree": 0}}, "HSE06 against r²SCAN": {"on_each_member's_sign": {"agree": 2, "disagree": 0}, "on_each_pair's_order": {"agree": 1, "disagree": 0}, "mean_difference": 0.045, "mean_absolute_difference_as_percent_of_the_mean_size": 2.3, "mean_absolute_difference_in_changes_between_members_as_percent_of_their_mean_size": 35.0}, "PBEsol against r²SCAN": {"on_each_member's_sign": {"agree": 2, "disagree": 0}, "on_each_pair's_order": {"agree": 1, "disagree": 0}, "mean_difference": -0.1, "mean_absolute_difference_as_percent_of_the_mean_size": 5.1, "mean_absolute_difference_in_changes_between_members_as_percent_of_their_mean_size": 20.0}}}, {"quantity": "shift from the substrate's own line, of a surface atom that the species has changed, in eV", "methods_and_checks": ["Plane-wave PAW DFT in VASP 6.6.1, as the difference of total energies with and without a core hole, corrected on a surface for the hole's periodic images. Each functional takes the same structure, which r²SCAN+rVV10 in our DFT code relaxed, mostly from a learned potential's proposal. Each element's binding energies are tied to one measured line, so the functionals' agreement on their size shows little, and it's their changes between members that test them. The runs have a frozen core, and on our test molecules r²SCAN's 2p shifts of Al, Si, P and S were on average 6 to 7% larger than all-electron PySCF's, by up to 0.6 eV, and some metals' were off by as large a share or more. A small shift whose initial- and final-state parts nearly cancel can be off by a larger one. A member with unlike atoms of an element gives the sort that its note names. Unless the quantity names an element, that atom can be of another element from one member to the next, as the one that binds comes first. Outside metals each face has its own zero, its vacuum level, so a change of binding energy between faces includes that of their potentials, and spectra wouldn't show it as it stands. Members can differ in their site and coverage, and their own records have the known errors."], "members": [{"member": "α-cristobalite SiO₂(101) with 4.9 F per nm²", "note": "2p3/2 of surface Si bonded to F and 3 O, and to N of the species; its sort is unchecked against measurements", "r²SCAN": 0.12, "HSE06": 0.13, "PBEsol": 0.09}, {"member": "fluorinated monoclinic HfO₂(-111), with 18.3 F per nm²", "note": "4f7/2 of surface Hf bonded to 3 O and 4 F, and to N of the species; its sort is unchecked against measurements", "r²SCAN": 0.88, "HSE06": 0.91, "PBEsol": 0.83}], "agreement": {"margin": 0.1, "all methods": {"on_each_member's_sign": {"agree": 1, "disagree": 0, "too_close_to_tell": 1}, "on_each_pair's_order": {"agree": 1, "disagree": 0}}, "HSE06 against r²SCAN": {"on_each_member's_sign": {"agree": 2, "disagree": 0}, "on_each_pair's_order": {"agree": 1, "disagree": 0}, "mean_difference": 0.02, "mean_absolute_difference_as_percent_of_the_mean_size": 4.0, "mean_absolute_difference_in_changes_between_members_as_percent_of_their_mean_size": 2.6}, "PBEsol against r²SCAN": {"on_each_member's_sign": {"agree": 1, "disagree": 0, "too_close_to_tell": 1}, "on_each_pair's_order": {"agree": 1, "disagree": 0}, "mean_difference": -0.04, "mean_absolute_difference_as_percent_of_the_mean_size": 8.0, "mean_absolute_difference_in_changes_between_members_as_percent_of_their_mean_size": 2.6}}}]}